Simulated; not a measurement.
{"formula": "Ba8RhN2", "space_group": "C2/m", "property": "plasma frequency and Fermi velocity", "method": {"name": "r²SCAN+rVV10", "program": "The DFT code and BoltzTraP2 26.3.1", "known_error": "In our tests on 28 metals, its plasma frequencies missed the measured ones by 13% in the median and were mostly too high, most of all in the magnets Fe and FeSn, at 1.7 and 2.6 times the measured."}, "notes": ["BoltzTraP2 interpolated the bands from 320 irreducible k-points. The sums over the Fermi surface are at 300 K, without spin–orbit coupling. The plasma frequency is Drude's, unscreened. All electrons are taken to have one mean free path λ, which isn't calculated. Correlations that make electrons heavier are left out.", "These are the figures of the magnetic order that is given, and can change much with that order.", "The remaining notes are on the crystal's structure and ground state.", "r²SCAN+rVV10 can give a metal moments that are too large, or that the real one lacks, and can choose the wrong order."], "caution": "The crystal's structure or ground state is in some doubt; see the notes after the results.", "values": {"plasma_frequency_eV": 0.97, "rms_fermi_velocity_1e5_m_per_s": 2.04, "resistivity_times_mean_free_path_1e-16_ohm_m2": 115, "lowest_plasma_frequency_eV": 0.85, "highest_plasma_frequency_eV": 1.15, "resistivity_times_mean_free_path_along_best_axis_1e-16_ohm_m2": 88.1, "resistivity_times_mean_free_path_along_worst_axis_1e-16_ohm_m2": 144, "spin_polarisation_of_current_percent": -12}, "structure": {"cell": {"a": 14.226, "b": 10.661, "c": 7.115, "beta": 90.07}, "sites": [["Ba", "4i", 0.1795, 0, 0.2746], ["Ba", "4i", 0.3617, 0, 0.7207], ["Ba", "8j", 0.1083, 0.1804, 0.7638], ["Rh", "2a", 0, 0, 0], ["N", "4i", 0.1988, 0, 0.6231]], "relaxed_in": "r²SCAN+rVV10", "starting_structure": "a calculated one from the Alexandria database"}, "ground_state": {"method": "r²SCAN+rVV10", "program": "dft", "energy_above_hull_meV_per_atom": 75, "magnetic_order": "ferromagnetic"}, "notes_on_the_results": {"notes": ["The plasma frequency is 1.15 eV at 30° from [101], 0.89 at 7° from [10−1] and 0.85 along b, with a root mean square of 0.97.", "The resistivity times λ is 88.1 × 10⁻¹⁶ Ω m² at 29° from [101], 128 at 8° from [10−1] and 144 along b, with a harmonic mean of 115.", "The mean plasma frequency is 0.64 eV for the majority spin and 0.73 eV for the minority spin, which add in squares. In these sums the two spins have 0.19 and 0.24 states per eV and atom, with root-mean-square velocities of 2.01 and 2.06 × 10⁵ m/s. With one relaxation time, the current's spin polarisation is 12%, in favour of the minority spin.", "The remaining notes are on the crystal's structure and ground state.", "A distortion to a lower symmetry shifts atoms by up to 0.05 Å, which is averaged out in the structure that is given."]}, "run_times": {"this_property": ["r²SCAN+rVV10 single point with band energies, 5 runs (11 atoms, 192 k-points, spin-polarised): from 92 s (bands at 44 k-points) to 3.0 min (bands at 320 k-points) on 16 vCPUs (AMD EPYC), summing to 12 min.", "BoltzTraP2, band interpolation and Boltzmann transport, 3 runs (11 atoms, 11 bands): from 3 s (119 irreducible k-points) to 4 s (44 irreducible k-points) on 4 vCPUs (AMD EPYC), summing to 10 s.", "Together these used 3.1 vCPU-hours."]}}